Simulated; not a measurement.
{"formula": "Ba2MnTiS6", "space_group": "R-3m", "property": "refractive index and optical absorption", "method": {"name": "r²SCAN by independent particles, moved to HSE06's gap, without excitons, local fields, phonons or spin–orbit coupling", "program": "dft", "known_error": "Our tests don't cover a spectrum that fails its checks."}, "notes": ["HSE06 can hold up moments and open a false gap in a compound that is really a metal, as many with one d electron or a mixed valence are.", "The remaining notes are on the crystal's structure and ground state.", "r²SCAN can choose the wrong magnetic order, or give one to a crystal that really has none."], "caution": "Some of these results are doubtful; see the notes after them.", "structure": {"cell": {"a": 6.772, "c": 33.907}, "sites": [["Ba", "6c", 0, 0, 0.1223], ["Ba", "6c", 0, 0, 0.2955], ["Mn", "3a", 0, 0, 0], ["Mn", "3b", 0, 0, 0.5], ["Ti", "6c", 0, 0, 0.4142], ["S", "18h", 0.1602, 0.8398, 0.4586], ["S", "18h", 0.1633, 0.8367, 0.0406]], "relaxed_in": "r²SCAN", "starting_structure": "a calculated one from the Alexandria database"}, "values": {"refractive_index_at_589_nm": null, "onset_of_direct_absorption_at_1_per_μm_eV": null}, "ground_state": {"method": "r²SCAN", "program": "dft", "energy_above_hull_meV_per_atom": 55, "magnetic_order": "antiferromagnetic"}, "notes_on_the_results": {"notes": ["The unshifted direct gap is under 0.15 eV. The dipoles grow as one over that gap, and a shift doesn't shrink them, so the absorption near the edge can be far too high. So none of the figures in these notes is given as a value.", "Optical spectrum by independent particles, in the DFT code with r²SCAN, without excitons, local fields, phonons or spin–orbit coupling. Every transition is moved up by 0.31 eV, which makes the least direct gap 0.37 eV, as in HSE06. The band gap in HSE06 is 0.27 eV, and without phonons nothing is absorbed between the two.", "The transition across r²SCAN's least direct gap is forbidden or nearly so: its Kane energy 2|p|²/m is under 0.01 eV. The first one at that point whose mean Kane energy is 1 eV or more lies 1.65 eV higher.", "Averaged over polarisations, absorption reaches 1 per μm (10⁴ cm⁻¹) at 0.77 eV, which is 0.50 eV above the band gap of 0.27 eV, and 10 per μm at 0.96 eV. At 589 nm (2.10 eV) it is 29 per μm. Direct absorption that is under 1 per μm, but can still matter in a thick piece, begins at the least direct gap of 0.37 eV.", "The polarisations' onsets lie close together: their spread, from where one reaches 1 per μm to where all do, is 0.06 eV.", "Up to 7 eV, the mean ε₂, smoothed by 0.1 eV, has peaks of 14 at 1.4 eV, 11 at 2.6 eV, 4.6 at 4.5 eV and 6.3 at 6.3 eV.", "With the ions held, the mean permittivity is 14.70 in the static limit, for a long-wave index of 3.83 and a birefringence of 0.251. At 589 nm the mean refractive index is 2.93 (2.86 across c and 3.07 along c), with a birefringence of 0.346. That photon's energy lies above the direct gap, so the index there is the real part of a complex one, and can change fast with the wavelength. The mean index rises by 0.1274 from 656 to 486 nm, for an Abbe number of 15.3, which doesn't count, since the crystal absorbs at or near those wavelengths.", "Sunlight (AM1.5G) offers 69.0 mA/cm² above the band gap of 0.27 eV, of which a film 500 nm thick on a mirror, with no reflection at its front, absorbs 58.0 by direct transitions. With only the radiative loss of a perfect absorber with that gap, the film's efficiency would be 2.9%.", "The shift exceeds the gap that it corrects, so the strength of the absorption near the edge is uncertain. In a magnet one shift for all transitions is crude, and those within an ion's own shell, which colour many such crystals, are missing.", "The order of its spins splits polarisations that the given structure makes alike, so the spread of the onsets is unsure, and the birefringence may owe something to that order.", "The remaining notes are on the crystal's structure and ground state.", "Calculated moments can open a gap as narrow as this crystal's in one that is really a metal, as r²SCAN's do in TaSe₂, though a real gap may also be wider."]}, "run_times": {"this_property": ["HSE06 single point with band energies, 4 runs (40 atoms, 12 k-points, spin-polarised): from 2.4 min to 2.8 min (both of those: bands at 8 k-points) on 32 vCPUs (AMD EPYC), summing to 10 min.", "PBEsol+U single point, 6 runs (40 atoms, 9 k-points, spin-polarised): 20 to 40 s each on 4 vCPUs (AMD EPYC), summing to 2.8 min.", "PBEsol+U search for the lowest filling of the orbitals (40 atoms, 9 k-points, spin-polarised, light settings): 27 s on 4 vCPUs (AMD EPYC).", "r²SCAN single point with independent-particle optics (40 atoms, 128 k-points, 413 bands, k·p interpolation between the k-points, spin-polarised): 7.2 min on 16 vCPUs (AMD EPYC).", "r²SCAN single point with independent-particle optics (40 atoms, 128 k-points, 1 k-point for the optics, 129 empty bands, spin-polarised): 6.4 min on 16 vCPUs (AMD EPYC).", "Together these used 9.3 vCPU-hours."]}}